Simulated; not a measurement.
{"film": "amorphous Ga–Zn oxide (Ga:Zn = 1:1)", "defect": "one H in an oxygen vacancy", "method": "Plane-wave PAW DFT in VASP 6.6.1, with the potentials In_d, Ga_d_GW, Zn, O and H, at 450 eV, in a periodic amorphous cell of about 72 metal atoms, made self-consistent at the one k-point (¼, ¼, ¼). Each run begins with a rough one in PBEsol, which in a charged cell gives a BRMIX warning, as it starts from neutral atoms. Every run is a single point at a structure that r²SCAN relaxed in our DFT code, in a cell that a learned potential had quenched. A defect's structure is a minimum from a search about one site. It needn't be the lowest there, nor its charge the stable one. The cell has one defect for about 100 O, and a uniform background cancels any charge. Its O are matched to the perfect film's by the least movement, which also names any vacant site, and a distance from the defect is from the nearest of that site and its H. r²SCAN and LAK are meta-GGAs, and HSE06 is a screened hybrid. A quadrupole coupling, as NMR sees it, is C_Q = eQV_zz/h, where V_zz is the largest principal value in size of the electric field gradient at the nucleus, with the atoms at rest and no spin. η is that tensor's asymmetry, from 0 to 1, and near 1 the sign of C_Q means little. Q is 2.85783 for ²H, −25.58 for ¹⁷O, 772 for ¹¹⁵In, 107 for ⁷¹Ga and 122 for ⁶⁷Zn, in mb (Pyykkö, Mol. Phys. 116, 1328, 2018), the last good to 8%. The cores are frozen, so their polarisation is left out. The atoms described are any H, any hydroxyl's O, the nearest metal to any H on metal and, where electrons are trapped, the nearby metal or pair of metals whose spheres gain most s electrons in r²SCAN. Beside an H, those must also match the metals that hold the electrons in our DFT code. If that leaves no O or no metal, the most changed one is added, which is that within 4 Å whose 1s level the defect moves most, up or down. In, Ga and Zn count as bonded to O within 2.65, 2.35 and 2.5 Å, and to H within 2.45, 2.2 and 2.25, and H to O within 1.3.", "film's_making": "The film is modelled by 8 cubic, periodic and stoichiometric cells of 162 atoms, with no surface and no hydrogen of their own. A learned potential cooled each from a melt, at 10 K/ps from 1,900 to 700 K, at no pressure. r²SCAN relaxed the cells to zero pressure, though a cube keeps a shear stress of about 1 GPa, and aged them: it put a vacancy (neutral, and +2) or a proton at each O, or a hydride beside each metal atom, relaxed, undid that and relaxed again, and kept any form that was over 0.04 eV lower with no O–O or metal–metal bond. A wider search can still find lower ones. A sputtered or ALD film isn't made so, and its structure may differ.", "known_errors": "Against PySCF's r²SCAN with all electrons in 11 small molecules, the gradients at In, Ga and Zn were on average 10 to 12% too small with the usual potentials, and 2 to 4% with semicore ones, which free the next s and p shells. With either they were about 4% too small at O, and 3% too large at H. In four cells of amorphous InGaZnO₄, semicore potentials raised In's by 10%, Ga's by 9% and Zn's by 4%. No value here is corrected for that. In five defects' cells with the usual potentials, a cutoff of 600 eV or four k-points moved an element's in r²SCAN by under 1% on average. No larger cell was tried, and no second code has repeated a film.", "lab_check": "Against seven measured couplings of Zn, Ga and O in crystalline oxides and hydroxides, r²SCAN's median miss was 20%, which misses our bar of 15%, LAK's 20% and HSE06's 18%. r²SCAN's were 20 to 26% too small at three Ga, 43% at the one Zn, and up to 17% too large at three O. With semicore potentials, which we tried afterwards, its median miss was 18%. We found none at In or H, or in a film.", "series": "Quadrupole couplings: single H atoms in oxygen vacancies in amorphous Ga–Zn oxide (Ga:Zn = 1:1)", "cell": {"name": "cell 3, site 78", "atoms_with_no_defect": "Ga36 Zn36 O90", "side_Å": 12.71, "film's_density_g/cm³": 5.17}, "charge": "−1", "hydrogen_is": "H on metal", "metals_about_the_vacant_site_in_the_perfect_film": "GaZn2", "atoms_within_4_Å_of_the_defect_or_described_below,_by_their_numbers_in_this_cell,_xyz_in_Å": "the vacant site: -0.01 -0.06 0.30; H 161: 0.00 0.00 0.00; Ga 19: -0.68 1.49 0.04; Zn 46: 1.38 -0.74 -1.03; Zn 56: -1.71 -1.29 1.31; O 98: -0.97 2.08 1.80; O 104: -2.27 1.43 -0.87; Zn 69: 0.98 0.37 2.93; O 114: -1.16 -0.30 2.94; O 105: 2.01 1.56 1.69; O 121: 0.31 2.88 -0.59; O 90: 0.62 -1.02 -2.83; O 128: 2.27 0.77 -1.93; O 94: 2.33 -2.15 -0.22; O 155: -1.57 -2.91 0.48; O 86: -3.16 0.00 1.30; Ga 2: -2.51 1.33 2.46; Zn 47: 1.91 3.12 0.56; Zn 57: 2.50 -1.45 3.39", "about_this_form": ["In r²SCAN this form's highest filled level lies over the conduction edge or within 0.3 eV of it, so in a larger cell the band may take its electrons.", "Its H is bonded as at charge +1, and metals nearby trap the two further electrons. Except in Ga-rich films with no In, such forms nearly always lie over their site's form at +1 in HSE06, even with the Fermi level at the conduction edge."], "nuclei": [{"nucleus": "²H of atom 161", "is": "an H on metal", "neighbours_(and_how_many_O_each_metal_has)": "Ga at 1.63 Å (3 O), Zn at 1.88 Å (3 O); nearest O at 2.82 and 2.92 Å", "C_Q_MHz": {"r²SCAN": 0.067, "LAK": 0.07, "HSE06": 0.069}, "η": {"r²SCAN": 0.29, "LAK": 0.29, "HSE06": 0.31}}, {"nucleus": "¹⁷O of atom 114", "is": "the most changed O within 4 Å", "neighbours_(and_how_many_O_each_metal_has)": "Ga at 1.84 Å (4 O), Zn at 1.99 Å (3 O), Ga at 2.17 Å (5 O), Zn at 2.24 Å (3 O)", "from_the_defect_Å": 2.89, "in_the_perfect_film": "Ga at 1.81 Å (4 O), Zn at 1.94 Å (4 O), Zn at 2.03 Å (4 O)", "moved_from_there_Å": 0.5, "in_the_perfect_film_in_r²SCAN": {"C_Q_MHz": 4.45, "η": 0.87}, "C_Q_MHz": {"r²SCAN": -1.95, "LAK": 1.85, "HSE06": -2.12}, "η": {"r²SCAN": 0.93, "LAK": 1.0, "HSE06": 0.9}}, {"nucleus": "⁷¹Ga of atom 19", "is": "the nearest metal to an H on metal", "neighbours": "O at 1.82, 1.83 and 1.88 Å; H at 1.63 Å; nearest metal Ga at 3.03 Å", "from_the_defect_Å": 1.63, "in_the_perfect_film": "O at 1.79, 1.82, 1.83 and 1.96 Å; nearest metal Zn at 2.99 Å", "moved_from_there_Å": 0.07, "in_the_perfect_film_in_r²SCAN": {"C_Q_MHz": 22.9, "η": 0.82}, "C_Q_MHz": {"r²SCAN": -9.2, "LAK": -9.1, "HSE06": -9.2}, "η": {"r²SCAN": 0.97, "LAK": 0.99, "HSE06": 0.98}}, {"nucleus": "⁶⁷Zn of atom 57", "is": "a metal with a share of the trapped electrons", "neighbours": "O at 2.05, 2.14 and 2.26 Å; nearest metal Zn at 2.42 Å", "from_the_defect_Å": 4.21, "in_the_perfect_film": "O at 1.90, 2.03, 2.05 and 2.06 Å; nearest metal Ga at 2.78 Å", "moved_from_there_Å": 0.67, "s_electrons_gained_in_r²SCAN": 0.14, "in_the_perfect_film_in_r²SCAN": {"C_Q_MHz": -25.8, "η": 0.35}, "C_Q_MHz": {"r²SCAN": 26.2, "LAK": 26.6, "HSE06": 27.0}, "η": {"r²SCAN": 0.7, "LAK": 0.72, "HSE06": 0.76}}, {"nucleus": "⁶⁷Zn of atom 69", "is": "a metal with a share of the trapped electrons", "neighbours": "O at 2.00, 2.08 and 2.24 Å; nearest metal Zn at 2.42 Å", "from_the_defect_Å": 2.84, "in_the_perfect_film": "O at 1.94, 1.94, 2.04 and 2.11 Å; nearest metal Ga at 3.05 Å", "moved_from_there_Å": 0.78, "s_electrons_gained_in_r²SCAN": 0.1, "in_the_perfect_film_in_r²SCAN": {"C_Q_MHz": 28.4, "η": 0.97}, "C_Q_MHz": {"r²SCAN": -14.1, "LAK": -14.4, "HSE06": -15.0}, "η": {"r²SCAN": 0.32, "LAK": 0.32, "HSE06": 0.32}}], "other_atoms_within_4_Å": {"columns": "the atom (and its neighbours), its distance from the defect in Å, C_Q in MHz in the perfect film in r²SCAN, the same here in r²SCAN, LAK and HSE06, and η here in r²SCAN", "rows": ["Zn 46 (3 O and 1 H, was 4 O) 1.88 24.9 -24.9 -25.1 -26.1 0.59", "Zn 56 (3 O, was 4 O) 2.33 -21.0 45.0 45.6 46.1 0.85", "O 98 (Ga2Zn, was Ga2Zn2) 2.79 2.93 5.43 5.17 5.59 0.23", "O 104 (Ga2Zn) 2.82 5.10 4.97 4.58 5.17 0.89", "O 105 (GaZn2) 2.94 5.25 5.12 4.75 5.27 0.20", "O 121 (Ga2Zn) 2.96 4.53 4.75 4.47 4.88 0.55", "O 90 (GaZn2) 3.07 3.36 3.63 3.38 3.76 0.44", "O 128 (Ga2Zn) 3.08 4.64 4.92 4.54 5.11 0.40", "O 94 (GaZn2) 3.18 5.25 4.98 4.57 5.17 0.83", "O 155 (Zn3) 3.25 5.20 5.16 4.77 5.33 0.50", "O 86 (Ga2Zn2) 3.30 -2.46 -1.70 -1.70 -1.75 0.71", "Ga 2 (5 O, was 4 O) 3.59 17.2 28.2 28.7 29.2 0.56", "Zn 47 (4 O) 3.70 -12.4 -12.2 -12.4 -12.9 0.17"]}, "run_times": ["r²SCAN ground state, with core levels and field gradients, in VASP, 2 runs (162 atoms): 385 to 612 s each on 16 vCPUs (AMD EPYC, Intel Xeon).", "LAK ground state, with core levels and field gradients, in VASP (162 atoms): 382 s on 16 vCPUs (AMD EPYC).", "HSE06 ground state, with core levels and field gradients, in VASP (162 atoms): 3,268 s on 16 vCPUs (AMD EPYC)."]}